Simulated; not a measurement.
{"formula": "Ta2Co3Ge", "space_group": "P6_3/mmc", "property": "magnetic ground state among collinear orders", "method": {"name": "r²SCAN", "program": "dft", "known_error": "On metals of V to Ni other than oxides and halides in our tests, it told rightly whether a magnet has a net moment or is an antiferromagnet in 82 of 96, made strong magnets' net moments 14% too large on average, and gave moments to 13 of 22 that have no magnetic order. Its competing phases and elements may have used any of our builds. Put on one zero, their energies agreed within 0.13 meV per atom in nine of ten, but about one magnetic run in fifty ended in another state."}, "notes": ["The moments are spins alone, and a site's is that within a sphere whose radius is about 0.4 of its atom's shortest bond.", "The values with spin–orbit coupling rest on a further run, with no atom moved and the spins started along c. All the others leave it out.", "r²SCAN puts the magnetic metals Cr, Fe and Co too low in energy beside many of their compounds, so one that has been made can seem unstable, most of all where that element is among its competing phases.", "Plain r²SCAN's moments in the antiferromagnetic metals that we tested were about right where the measured ones are large, but 1 to 2 μB too high where those are about 2 μB or less. Plain r²SCAN also gives moments, small or large, to many metals that have no magnetic order."], "caution": "Some of these results are doubtful; see the notes after them.", "values": {"magnetic_order": "antiferromagnetic", "kind_of_order_is_decided_in_this_method": true, "net_moment_μB_per_formula_unit": 0.0, "site_moments_μB": {"Co": [1.05, -1.05, 0.51, -0.51]}, "with_spin_orbit": {"sizes_of_spin_moments_μB": {"Co": {"from": 0.5, "to": 1.03}}}, "without_it_on_the_same_k_points": {"sizes_of_spin_moments_μB": {"Co": {"from": 0.51, "to": 1.05}}}, "list_of_orders": [{"order": "the ground state's order (spins opposed in 2/3 of the Co–Co pairs at 2.35 Å, none at 2.49 Å and all at 4.06 Å)", "energy_meV_per_magnetic_atom": -5.2}, {"order": "spins opposed in 2/3 of the Co–Co pairs at 2.35 Å, none at 2.49 Å and none at 4.06 Å (0.3 to 0.7 μB on Co)", "energy_meV_per_magnetic_atom": -0.8}, {"order": "parallel spins (0.1 μB on Co)", "energy_meV_per_magnetic_atom": 0}, {"order": "spins opposed in 2/3 of the Co–Co pairs at 2.35 Å, 2/3 at 2.49 Å and 2/3 at 4.06 Å (0.2 to 0.5 μB on Co)", "energy_meV_per_magnetic_atom": 1.1}]}, "structure": {"cell": {"a": 4.85, "c": 7.624}, "sites": [["Ta", "4f", "1/3", "2/3", 0.0603], ["Co", "6h", 0.8287, 0.6574, 0.25], ["Ge", "2a", 0, 0, 0]], "relaxed_in": "r²SCAN", "starting_structure": "a calculated one from the Materials Project"}, "ground_state": {"method": "r²SCAN", "program": "dft", "energy_above_hull_meV_per_atom": 77}, "notes_on_the_results": {"notes": ["By their coarse meshes of k-points, the list's energies can be several meV off.", "Spins are opposed in 2/3 of the Co–Co pairs at 2.36 Å and in none at 2.49 Å.", "This is the lowest state found from 13 collinear starts. The list's distances and energies, per Co, are from rougher runs with fewer k-points, on the structure relaxed from parallel spins. With the two compared states relaxed and with the full k-points, this state lies 7.2 meV per Co below parallel spins. The list leaves out the state without moments, which lies at +1.6."]}}